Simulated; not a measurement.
{"formula": "LaPdPtSi", "space_group": "P4/nmm", "property": "Bader charges", "method": {"name": "r²SCAN, with Bader's analysis of the density", "program": "our DFT code", "known_error": "In our tests on over 100 crystals, our DFT code's and VASP's mean charges of an element differed by 0.01 e in the median, and by about 0.3 e at most, in perchlorates, where our DFT code's match a calculation with all the electrons."}, "notes": ["A Bader charge is not an oxidation state: in a salt it's usually smaller, and in an alloy it also counts how the atoms share the space.", "Our own script averages the atoms' charges, and gives any maximum of the density on a bond between two like atoms of a non-metal or metalloid to those atoms.", "Electrons between the atoms, as in an electride, count as an atom's unless the density has a maximum there.", "The values leave out spin–orbit coupling."], "structure": {"origin_choice": 2, "cell": {"a": 4.117, "c": 9.682}, "sites": [["La", "2c", 0.25, 0.25, 0.2886], ["Pd", "2a", 0.75, 0.25, 0], ["Pt", "2c", 0.25, 0.25, 0.6174], ["Si", "2c", 0.25, 0.25, 0.8651]], "relaxed_in": "r²SCAN", "starting_structure": "a calculated one from the Alexandria database"}, "values": {"mean_charges_e": {"La": 1.64, "Pd": -0.81, "Pt": -1.38, "Si": 0.56}, "mean_basin_volumes_Å3": {"La": 20.5, "Pd": 19.2, "Pt": 28.9, "Si": 13.4}}, "ground_state": {"method": "r²SCAN", "program": "our DFT code", "energy_above_hull_meV_per_atom": 105, "magnetic_order": "none"}, "run_times": {"this_property": ["Our DFT code, r²SCAN single point with Bader charges (8 atoms, 576 k-points): 27 s on 4 vCPUs (Intel Xeon)."]}}